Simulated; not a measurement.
{"formula": "RbNaNpCl6", "space_group": "P-31c", "property": "refractive index and optical absorption", "method": {"name": "r²SCAN+rVV10 by independent particles, moved to HSE06's gap, without excitons, local fields, phonons or spin–orbit coupling", "program": "dft", "known_error": "We have no test on magnets, and in our tests on 54 other crystals with direct gaps over 1.2 eV, it missed the refractive index measured below the gap by 3% on average."}, "notes": ["In a magnet one shift for all transitions is crude, and those within an ion's own shell, which colour many such crystals, are missing. With Np, spin–orbit coupling could lower the edge by anything from almost nothing to about 1.2 eV, and no value from this spectrum is corrected for that. If p, d or f levels of Np form a band edge, spin–orbit coupling mixes them, which can brighten a weak or forbidden transition, though not one that parity forbids, and can shrink the spread between polarisations. r²SCAN+rVV10 misplaces the f levels of Np, so the transitions from or to them are unreliable.", "Spin–orbit coupling, which is left out, splits a partly filled f shell, and may change the gap and this spectrum markedly.", "The onsets share the error of HSE06's gap. We have no test on such magnets, and in our tests on four magnetic dioxides of actinides HSE06 missed the measured gap by 0.3 eV on average.", "The remaining notes are on the crystal's structure and ground state.", "A partly filled 5f shell has several states in r²SCAN, and a calculation can end in one that is up to 0.1 eV per atom above the lowest, with another gap and another ranking of the magnetic orders.", "The ground state's moments on neptunium are the spins alone, without the orbital moments that spin–orbit coupling brings. The real moments on neptunium, and their order, may be quite different, or they may vanish.", "r²SCAN puts the filled 5f levels of neptunium too high and the empty ones too low, so the real gap may be much wider than r²SCAN's, as it was by 1.5 to 2 eV in our tests of three dioxides.", "With spin–orbit coupling a gap in r²SCAN+rVV10 is usually too narrow, so it needn't be nearer the real one than the gap without.", "r²SCAN+rVV10 can choose the wrong magnetic order, or give one to a crystal that really has none."], "caution": "Some of these results are doubtful; see the notes after them.", "structure": {"cell": {"a": 7.054, "c": 13.62}, "sites": [["Rb", "2b", 0, 0, 0], ["Na", "2c", "1/3", "2/3", 0.25], ["Np", "2d", "2/3", "1/3", 0.25], ["Cl", "12i", 0.0173, 0.3792, 0.6394]], "relaxed_in": "r²SCAN+rVV10", "starting_structure": "a calculated one from the Alexandria database"}, "values": {"refractive_index_at_long_wavelengths": 1.63, "electronic_permittivity": 2.64, "refractive_index_at_589_nm": 1.65, "refractive_index_at_589_nm_by_polarisation": {"across c": 1.65, "along c": 1.64}, "birefringence_at_long_wavelengths": 0.007, "birefringence_at_589_nm": 0.008, "abbe_number": 37, "onset_of_direct_absorption_at_1_per_μm_eV": 3.77, "onset_above_band_gap_eV": 0.05, "onset_of_direct_absorption_at_10_per_μm_eV": 4.96, "direct_absorption_at_589_nm_per_μm": 0, "efficiency_of_an_ideal_solar_cell_0.5_μm_thick_by_direct_absorption_percent": 0.2}, "ground_state": {"method": "r²SCAN+rVV10", "program": "dft", "energy_above_hull_meV_per_atom": 21, "magnetic_order": "ferromagnetic", "kind_of_order_is_decided_in_this_method": false}, "notes_on_the_results": {"notes": ["Every transition is moved up by 1.84 eV, which makes the least direct gap 3.72 eV, as in HSE06. That is also its band gap.", "The transition across r²SCAN+rVV10's least direct gap, at Γ, is forbidden or nearly so: its Kane energy 2|p|²/m is under 0.01 eV. The first transition at that point whose mean Kane energy is 1 eV or more lies 3.03 eV higher.", "Some polarisation reaches 1 per μm at 3.76 eV, but from 3.84 to 4.89 eV none does, and only at 4.92 eV do they all. By axis, it is first reached at 3.76 eV across c and 4.90 eV along c. In between, the strongest absorption falls back to 0.00 per μm, at 4.16 eV.", "Up to 11 eV, the mean ε₂, smoothed by 0.1 eV, has 5 peaks, of which the lowest in energy and the most prominent are 1.0 at 5.1 eV, 4.6 at 6.9 eV, 1.5 at 7.8 eV and 3.2 at 9.1 eV.", "A weaker band lies below the main absorption, and the onset at 1 per μm may be either's.", "The remaining notes are on the crystal's structure and ground state.", "The magnetic order is undecided, since the lowest states are too close to rank with confidence. The spins lie 7.1 Å or more apart and hardly couple, so they would be paramagnetic at all but the lowest temperatures."]}, "run_times": {"this_property": ["HSE06 single point with band energies (18 atoms, 18 k-points, bands at 4 k-points, spin-polarised): 4.0 min on 16 vCPUs (AMD EPYC).", "HSE06 single point with band energies (18 atoms, 18 k-points, bands at 4 k-points, spin-polarised): 3.8 min on 32 vCPUs (Intel Xeon).", "PBEsol+U single point, 7 runs (18 atoms, 2×2×2 k-mesh, spin-polarised): 15 s to 4.4 min each on 4 vCPUs (Intel Xeon), summing to 18 min.", "PBEsol+U search for the lowest filling of the orbitals (18 atoms, 2×2×2 k-mesh, spin-polarised, light settings): 7.2 min on 4 vCPUs (Intel Xeon).", "r²SCAN+rVV10 single point with independent-particle optics, 2 runs (18 atoms, 75 k-points, spin-polarised): 66 s (1 k-point for the optics, 60 empty bands) and 7.1 min (125 empty bands, k·p interpolation between the k-points) on 16 vCPUs (Intel Xeon).", "Together these used 7.0 vCPU-hours."]}}